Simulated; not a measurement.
{"formula": "CuAsSe2", "space_group": "Cm", "property": "electric field gradients and quadrupole couplings", "method": {"name": "r²SCAN+rVV10", "program": "dft", "known_error": "In our tests on 74 crystals, 83 quadrupole couplings of various elements lay typically 10% from the measured ones, and within 25% four times in five, though small ones can be far off."}, "notes": ["The gradients are for atoms at rest. Vzz is the tensor's principal value of largest size. A coupling is the size of eQVzz/h, for the isotope's tabulated quadrupole moment Q (Stone, IAEA, INDC(NDS)-0833, 2021). A site's number counts its element's sites in the structure's order.", "The remaining notes are on the crystal's structure and ground state.", "r²SCAN+rVV10 puts Cu's and Ag's filled d levels too high, so such a compound's gap is typically 0.6 to 1.1 eV too narrow, and can close."], "caution": "Some of these results are doubtful; see the notes after them.", "values": {"sites": {"Cu": {"Vzz_1e21_V_per_m2": 11.1, "asymmetry": 0.14, "Vzz_axis": "at 75° to its shortest bond (to Se)", "isotope": "63Cu", "quadrupole_coupling_size_MHz": 59.0, "highest_NQR_line_MHz": 29.6}, "As": {"Vzz_1e21_V_per_m2": -16.7, "asymmetry": 0.07, "isotope": "75As", "quadrupole_coupling_size_MHz": 125, "highest_NQR_line_MHz": 62.7}, "Se1": {"Vzz_1e21_V_per_m2": 31.3, "asymmetry": 0.29}, "Se2": {"Vzz_1e21_V_per_m2": -32.7, "asymmetry": 0.25}}}, "structure": {"cell": {"a": 11.334, "b": 3.74, "c": 4.547, "beta": 94.95}, "sites": [["Cu", "2a", 0, 0, 0], ["As", "2a", 0.3642, 0, 0.6302], ["Se", "2a", 0.571, 0, 0.7468], ["Se", "2a", 0.8316, 0, 0.2536]], "relaxed_in": "r²SCAN+rVV10", "starting_structure": "a calculated one from the Alexandria database"}, "ground_state": {"method": "r²SCAN+rVV10", "program": "dft", "energy_above_hull_meV_per_atom": 116, "magnetic_order": "none"}, "notes_on_the_results": {"notes": ["By Löwdin's projections, Cu's d orbitals hold 9.75 electrons, and dxy + dx²−y² − (dxz + dyz)/2 − dz² is −0.02, with z along the axis of Vzz. These counts move charge from anions to cations, so they compare only between sites with like neighbours, and to about 0.03 electron. A positive imbalance makes Vzz more positive, but uneven p orbitals, which aren't counted, often outweigh it.", "At As, Se1 and Se2, a coarser mesh of k-points may change the gradient by up to a quarter, or by 0.04 × 10²¹ V/m² where it is small.", "The remaining notes are on the crystal's structure and ground state.", "Another structure of this formula, one built by analogy with a form of CuSbSe₂, in space group Pnma, lies 93 meV per atom below the crystal."]}, "run_times": {"this_property": ["r²SCAN+rVV10 single point with electric field gradients, 2 runs (4 atoms): 31 s (4,374 k-points) and 2.3 min (10,800 k-points) on 16 vCPUs.", "r²SCAN+rVV10 single point (4 atoms, 2,376 k-points): 68 s on 16 vCPUs (Intel Xeon).", "Together these used 63 vCPU-minutes."]}}